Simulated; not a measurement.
{"formula": "RuCuZn", "space_group": "P4/nmm", "property": "Mössbauer parameters", "of": {"nucleus": "99Ru"}, "method": {"name": "r²SCAN", "program": "dft", "known_error": "In our tests its isomer shifts missed 11 measured ones by 0.06 mm/s on average, of a range of 1.9."}, "notes": ["The parameters are for atoms at rest. Velocities are for the γ ray of 89.4 keV. The coupling is eQVzz, for the excited level's tabulated quadrupole moment Q of +231 mb (Stone, IAEA, INDC(NDS)-0833, 2021).", "The isomer shift is against Ru metal, from the density at the nucleus by a straight line that is fitted to the measured shifts of 11 sites. Four of those are complex ions, which we calculated in salts of our own choice. We haven't compared this nucleus's calculated couplings with measured ones."], "caution": "Some of these results are doubtful; see the notes after them.", "structure": {"origin_choice": 2, "cell": {"a": 2.76, "c": 10.115}, "sites": [["Ru", "2c", 0.25, 0.25, 0.0817], ["Cu", "2c", 0.25, 0.25, 0.4237], ["Zn", "2c", 0.25, 0.25, 0.7373]], "relaxed_in": "r²SCAN", "starting_structure": "a calculated one from the Alexandria database"}, "values": {"sites": {"Ru": {"isomer_shift_mm_per_s": -0.1, "quadrupole_coupling_mm_per_s": -0.01}}}, "ground_state": {"method": "r²SCAN", "program": "dft", "energy_above_hull_meV_per_atom": 25, "magnetic_order": "none"}, "notes_on_the_results": {"notes": ["At Ru, a coarser mesh of k-points changes the quadrupole coupling by 0.01 mm/s.", "So its gradient, in 10²¹ V/m², isn't given as a value: Vzz = −0.167 along c and η = 0.", "By Löwdin's projections, Ru's d orbitals hold 7.40 electrons, and dxy + dx²−y² − (dxz + dyz)/2 − dz² is −0.13, with z along the axis of Vzz. These counts move charge from anions to cations, so they compare only between sites with like neighbours, and to about 0.03 electron. A positive imbalance makes Vzz more positive, but uneven p orbitals, which aren't counted, often outweigh it."]}, "run_times": {"this_property": ["r²SCAN single point with electric field gradients (6 atoms, 5,120 k-points): 9 s on 16 vCPUs (AMD EPYC).", "r²SCAN single point with electric field gradients (6 atoms, 2,560 k-points): 27 s on 4 vCPUs (AMD EPYC).", "r²SCAN single point (6 atoms, 1,176 k-points): 22 s on 4 vCPUs (AMD EPYC).", "Together these used 5.7 vCPU-minutes."]}}